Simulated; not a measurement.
{"formula": "Ca2Mg(PO4)2·2H2O", "space_group": "P-1", "property": "point defect", "of": {"defect": "N on O's site", "site": ["O", "2i", 0.0686, 0.9497, 0.2779]}, "method": {"name": "HSE06 supercell at one k-point, with the atoms held where r²SCAN left them after a search in PBEsol, and corrected for its size", "program": "VASP 6.6.1, with our DFT code for the band gap and the permittivities, and pydefect 0.10.1 for the correction"}, "notes": ["Charges from +1 to −1 were calculated, in a supercell of 95 atoms whose images lie 10.1 Å apart. There, at one mean-value k-point, away from Γ, VASP relaxed eleven defect structures with PBEsol, and then, with r²SCAN, the best at each charge that the defect held. A relaxation stops, often at its first step in the second functional, once it is predicted to gain under 4 meV more in the first or 8 meV in the second, and that gain is counted. One that runs out of steps may have up to 50 meV left. The size correction (after Kumagai and Oba) uses a static permittivity of 7.0 to 9.0 by axis. Of three sites it is on the one that is lowest at a charge of −1, by 0.15 and 0.52 eV in PBEsol. Its other charges were started only there, and on another site its levels may differ. Of the five sites that O has, only three were calculated.", "Only the nearest neighbours are listed, so longer bonds may be left out.", "The remaining notes are on the crystal's structure and ground state.", "The gap in r²SCAN is typically 20 to 30% too narrow, by our tests."], "caution": "Some of these results are doubtful; see the notes after them.", "structure": {"cell": {"a": 5.438, "b": 5.718, "c": 6.779, "alpha": 107.44, "beta": 97.22, "gamma": 108.65}, "sites": [["Ca", "2i", 0.3479, 0.6987, 0.2391], ["Mg", "1a", 0, 0, 0], ["H", "2i", 0.0803, 0.1698, 0.6831], ["H", "2i", 0.1457, 0.1231, 0.3974], ["P", "2i", 0.3359, 0.6658, 0.7559], ["O", "2i", 0.0686, 0.9497, 0.2779], ["O", "2i", 0.1063, 0.666, 0.8719], ["O", "2i", 0.2799, 0.3769, 0.6144], ["O", "2i", 0.3655, 0.8425, 0.6244], ["O", "2i", 0.4038, 0.2543, 0.0713]], "relaxed_in": "r²SCAN", "starting_structure": "a measured one from the Crystallography Open Database"}, "values": {"host_band_gap_eV": 7.47, "stable_charges": [1, 0, -1], "transition_levels": [{"charges": "+1/0", "above_valence_band_eV": 1.91, "below_conduction_band_eV": 5.56}, {"charges": "0/-1", "above_valence_band_eV": 2.98, "below_conduction_band_eV": 4.5}]}, "ground_state": {"method": "r²SCAN", "program": "our DFT code", "energy_above_hull_meV_per_atom": 0, "magnetic_order": "none"}, "notes_on_the_results": {"notes": ["VASP then ran HSE06 on three of the defect's structures and on the perfect cell, with the atoms held. Those are the states that were stable in r²SCAN or might become so, and the hybrid hasn't tested any other charge. The valence-band top is the perfect cell's highest level, moved by r²SCAN's step from its k-point to the true top, and the gap of 7.5 eV is HSE06's by our DFT code.", "As the Fermi level rises through the gap, the defect's charge goes from +1 to 0, then −1. (+1/0) lies 1.91 eV above the valence-band top and 5.56 eV below the conduction-band bottom. (0/−1) lies 2.98 eV above the valence-band top and 4.50 eV below the conduction-band bottom.", "Counting from the valence-band top, the study from r²SCAN's energies, in the same gap, has (+1/0) at 1.64 eV; (0/−1) at 3.06 eV.", "At a charge of −1, it has 2 H at 1.01 Å, where O had 2 H at 1.00 Å. At a charge of 0, with one unpaired electron and 86% of the atoms' spin on one N, it has 2 H at 1.03 Å, where O had 2 H at 1.00 Å. At a charge of +1, it has 2 H at 1.05 Å, where O had 2 H at 1.00 Å, and lies 0.7 Å off the site, and one H atom has moved 1.2 Å off its site.", "At a charge of +1, HSE06 leaves a force of 0.7 eV/Å, net of any in the perfect cell, on an atom, so that state might gain up to some tenths of an eV by relaxing.", "HSE06 often makes so wide a gap too narrow, by a few tenths of an eV or, in the widest, by over 2 eV, so levels may lie further from one edge or both than is given, and one just inside the true gap may be missed."], "on_the_method": {"known_error": "Only two deep acceptors' levels were checked, which were 0.06 and 0.13 eV deeper than measured."}}, "run_times": {"this_property": ["Our DFT code, r²SCAN single point (19 atoms, 60 k-points): 15 s on 4 vCPUs (Intel Xeon).", "Our DFT code, HSE06 single point with band energies (19 atoms, 36 k-points, bands at 1 k-point): 45 s on 16 vCPUs (Intel Xeon).", "Our DFT code, r²SCAN single point with band energies (19 atoms, 120 k-points, bands at 4 k-points): 6 s on 16 vCPUs (Intel Xeon).", "Our DFT code, r²SCAN DFPT Γ-point phonons, permittivity and Born charges with their ground state (19 atoms, 60 k-points, further k-points of its own for the field's response): 32 s on 16 vCPUs (AMD EPYC).", "pydefect, finite-size charge corrections, 12 runs: 2 to 4 s each on 4 vCPUs, summing to 31 s.", "Its runs, timed or not, include those on the perfect crystal, and the semilocal search for the defect's structures."]}}